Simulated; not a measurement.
{"material": "ZrO2 with Ce on 6.25% of the cation sites, as a (001) film at +1% biaxial strain", "wanted": "its permittivity, stiffness and piezoelectric constants", "series": ["Fluorite oxides with 2 Ce on cation sites, in a cell of 32 formula units, as a (001) film at +1% strain: the host changes", "ZrO2 with 2 X on cation sites, in a cell of 32 formula units, as a (001) film at +1% strain: the element X changes", "ZrO2 with 2 Ce on cation sites, in a cell of 32 formula units, as a (001) film: the strain changes"], "method": "Plane-wave PAW DFT in our DFT code, at 0 K, in a neutral periodic cell of 32 formula units, Zr30Ce2O64, with a smooth cutoff centred at 570 eV (510 in HSE06). Structures were searched with the learned potential PET-MAD, and relaxed on the forces of r²SCAN+rVV10. The cations are in one fixed quasi-random arrangement. The search for the tetragonal phase leans against forms in which Hf and Zr lose their eighth bond, so such a form can lie lower. The film is a bulk cell with no surfaces, whose plane is held at this strain from the same composition's stress-free polar phase (positive is tensile). It can stretch and shear out of that plane. The other phases are clamped to that plane, each in the lowest of the orientations that fit it best. One that wasn't found may last in an orientation that fits less well. Values in r²SCAN, PBEsol and LDA are each relaxed again in that functional, on its own lattice. Gaps are between the last filled and the first empty level on four k-points that include Γ, after a search for lower electronic states, and HSE06's are on the r²SCAN+rVV10 structures. Optical permittivities and Born charges are by perturbation theory, on k-points that our DFT code refines. The ions' harmonic response, the stiffness and the Berry phases are by finite differences on the k-point (¼, ¼, ¼).", "definitions": "Permittivities are relative and at fixed strain, stiffnesses are at fixed field, and piezoelectric constants are the proper ones. All are those of one domain, with no part from moving walls, hopping defects or a change of phase. Axes 1, 2 and 3 are x, y and z, which lie along or near each cell's a, b and c. In the polar phase a is the long axis, and c points along the polarisation as counted from the fluorite structure. The tetragonal phase has a cell like the fluorite's, and its fourfold axis is that of its largest shift, which is usually a. d33f is along the normal of the film, with the plane across it clamped. A mean is a third of the trace. Stiffnesses are the slopes of the stress in the strained state, and C13 is that of σ3. The effective polar frequency is that at which one vibration with all the Born charges' strength would give the ions' part of the permittivity. The shifts are means along axis 3, for a field or a strain along it, and linearity is tested only there. Coordinations are Hoppe's effective ones.", "known_errors": ["Mean errors of r²SCAN+rVV10 against measurements at room temperature, with marks that were set beforehand: monoclinic and polar fluorites' static permittivity, 17% on 4 values (mark 25%); bulk yttria-stabilised zirconia's static permittivity, 21% on 4 values (mark 20%) and 44% on 1 change with doping, which misses; doped tetragonal and cubic films' static permittivity, 41% on 6 values (mark 25%), which misses; yttria-stabilised zirconia's optical permittivity, 9% on 1 value (mark 10%).", "For HfO2 and its alloys alone, the sizes were off by these amounts: static permittivity −31 to +145% (8 values).", "For ZrO2 and its alloys alone, the sizes were off by these amounts: static permittivity −11 to +27% (6 values); optical permittivity +9% (1 value).", "Laboratories differ by up to about half on these permittivities. Stiffnesses, piezoelectric constants, strained films and uncompensated vacancies weren't checked against measurements.", "Against denser k-meshes, in one or two doped cells, the semilocal permittivities, stiffnesses and e33 moved by 0.2% at most, and the shears' e by under 2%, but the one k-point splits tetragonal HfO2's two equal principal values by up to 6%.", "In 16 polar cells VASP, along our DFT code's patterns of shifts, differed on average by 2.9% in the ions' part of ε33, 3.7% in e33 and 0.6% in C33.", "In 3 doped hafnias, the standard deviation between two or three quasi-random arrangements was 0 to 2% in the monoclinic phase's mean static permittivity, 1 to 5% in the polar one's, 18 to 39% in the tetragonal one's and 7 to 43% in e33.", "In 5 doped zirconias, the standard deviation between two or three quasi-random arrangements was 0 to 1% in the monoclinic phase's mean static permittivity, 1 to 10% in the polar one's, 2 to 7% in the tetragonal one's and 3 to 32% in e33."], "phases": {"polar orthorhombic (Pca2₁)": {"mean_static_permittivity": {"r²SCAN+rVV10": 27.5, "r²SCAN": 28.5, "PBEsol": 29.0, "LDA": 26.9}, "static_permittivity_normal_to_the_film": {"r²SCAN+rVV10": 29.6, "r²SCAN": 30.7, "PBEsol": 30.5, "LDA": 28.3}, "static_permittivity_11_22_33": {"r²SCAN+rVV10": [23.0, 29.9, 29.6], "r²SCAN": [23.4, 31.5, 30.7], "PBEsol": [24.4, 32.1, 30.5], "LDA": [23.0, 29.4, 28.3]}, "mean_optical_permittivity": {"r²SCAN+rVV10": 5.19, "r²SCAN": 5.16, "PBEsol": 5.68, "LDA": 5.66}, "e33_C_per_m2": {"r²SCAN+rVV10": -2.08, "r²SCAN": -1.9, "PBEsol": -1.96, "LDA": -2.16}, "e31_C_per_m2": {"r²SCAN+rVV10": -2.23, "r²SCAN": -2.59, "PBEsol": -2.07, "LDA": -1.56}, "e32_C_per_m2": {"r²SCAN+rVV10": -2.03, "r²SCAN": -2.05, "PBEsol": -1.91, "LDA": -1.78}, "e15_C_per_m2": {"r²SCAN+rVV10": -0.35, "r²SCAN": -0.42, "PBEsol": -0.35, "LDA": -0.24}, "e24_C_per_m2": {"r²SCAN+rVV10": 0.66, "r²SCAN": 0.65, "PBEsol": 0.7, "LDA": 0.71}, "d33f_pm_per_V": {"r²SCAN+rVV10": -5.94, "r²SCAN": -5.34, "PBEsol": -5.76, "LDA": -6.21}, "C11_C22_C33_GPa": {"r²SCAN+rVV10": [312, 370, 352], "r²SCAN": [281, 367, 358], "PBEsol": [306, 359, 342], "LDA": [351, 379, 350]}, "C23_C13_C12_GPa": {"r²SCAN+rVV10": [118, 93, 114], "r²SCAN": [118, 83, 100], "PBEsol": [118, 97, 115], "LDA": [127, 116, 139]}, "C44_C55_C66_GPa": {"r²SCAN+rVV10": [83, 76, 108], "r²SCAN": [80, 68, 101], "PBEsol": [77, 72, 103], "LDA": [82, 82, 114]}, "gap_eV": {"r²SCAN+rVV10": 2.32, "r²SCAN": 2.28, "PBEsol": 2.04, "LDA": 2.1, "HSE06": 3.91}, "lattice_constants_A": {"r²SCAN+rVV10": [5.341, 5.139, 5.079], "r²SCAN": [5.358, 5.149, 5.095], "PBEsol": [5.326, 5.128, 5.065], "LDA": [5.281, 5.094, 5.023]}, "what_explains_them_in_r²SCAN+rVV10": {"angles_deg": [89.7, 90.0, 90.0], "volume_per_cation_site_A3": 34.85, "density_g_per_cm3": 6.017, "by_element": {"Ce": {"coordination": 6.7, "bond_A": 2.275, "bader_charge_e": 2.41, "mean_born_charge_e": 5.53, "shift_against_O_pm_per_MV_per_cm": 1.26, "shift_against_O_pm_per_percent_of_strain": -2.02}, "Zr": {"coordination": 6.7, "bond_A": 2.155, "bader_charge_e": 2.69, "mean_born_charge_e": 5.4, "shift_against_O_pm_per_MV_per_cm": 1.0, "shift_against_O_pm_per_percent_of_strain": -1.39}, "O": {"coordination": 3.4, "bond_A": 2.159, "bader_charge_e": -1.34, "mean_born_charge_e": -2.71}}, "mean_stress_in_the_plane_GPa": 4.2, "anions'_mean_polar_shift_A": 0.268, "effective_polar_frequency_per_cm": 288, "ions'_part_of_the_permittivity_33": {"linear": 24.5, "between fields of ±1 MV/cm": 24.5}, "with_the_ions_clamped": {"e33_C_per_m2": 0.64, "C33_GPa": 408}, "ions'_part_of_e33_C_per_m2": {"linear": -2.71, "between strains of ±0.5%": -2.71}}}, "tetragonal (P4₂/nmc)": {"orientation": "It has its fourfold axis in the film's plane.", "mean_static_permittivity": {"r²SCAN+rVV10": 62.7, "PBEsol": 70.5, "LDA": 52.9}, "static_permittivity_normal_to_the_film": {"r²SCAN+rVV10": 80.1, "PBEsol": 89.0, "LDA": 64.5}, "static_permittivity's_principal_values": {"r²SCAN+rVV10": [18.8, 80.0, 89.3], "PBEsol": [20.1, 88.9, 102.4], "LDA": [20.4, 64.5, 73.8]}, "mean_optical_permittivity": {"r²SCAN+rVV10": 5.18, "PBEsol": 5.68, "LDA": 5.69}, "gap_eV": {"r²SCAN+rVV10": 2.66, "PBEsol": 2.38, "LDA": 2.43, "HSE06": 4.16}, "lattice_constants_A": {"r²SCAN+rVV10": [5.341, 5.139, 5.078], "PBEsol": [5.326, 5.128, 5.062], "LDA": [5.281, 5.094, 5.018]}, "share_of_Hf_and_Zr_with_eight_bonds_of_those_that_vacancies_allow": {"r²SCAN+rVV10": 1.0, "PBEsol": 1.0, "LDA": 1.0}, "no_value": {"r²SCAN": "It relaxed to a structure nearer to the monoclinic phase. It ended 0.10 Å rms from the pure monoclinic phase, with 0 atoms over 0.7 Å from its sites, and 15% of the way to the tetragonal phase."}, "what_explains_them_in_r²SCAN+rVV10": {"angles_deg": [90.0, 89.7, 90.0], "volume_per_cation_site_A3": 34.84, "density_g_per_cm3": 6.018, "by_element": {"Ce": {"coordination": 7.3, "bond_A": 2.3, "bader_charge_e": 2.42, "mean_born_charge_e": 5.43, "shift_against_O_pm_per_MV_per_cm": 1.94}, "Zr": {"coordination": 6.1, "bond_A": 2.146, "bader_charge_e": 2.69, "mean_born_charge_e": 5.44, "shift_against_O_pm_per_MV_per_cm": 3.28}, "O": {"coordination": 3.1, "bond_A": 2.154, "bader_charge_e": -1.34, "mean_born_charge_e": -2.72}}, "mean_stress_in_the_plane_GPa": 5.0, "anions'_mean_tetragonal_shift_along_a_b_c_A": [0.3, 0.0, 0.03], "effective_polar_frequency_per_cm": 180, "ions'_part_of_the_permittivity_33": {"linear": 74.8, "between fields of ±1 MV/cm": 73.7}}}, "monoclinic (P2₁/c)": {"orientation": "It has its long axis (when stress-free) along the film's normal and its twofold axis in the film's plane.", "mean_static_permittivity": {"r²SCAN+rVV10": 21.5, "r²SCAN": 21.9, "PBEsol": 22.3, "LDA": 20.9}, "static_permittivity_normal_to_the_film": {"r²SCAN+rVV10": 17.8, "r²SCAN": 18.2, "PBEsol": 18.4, "LDA": 17.3}, "static_permittivity's_principal_values": {"r²SCAN+rVV10": [17.5, 23.0, 23.9], "r²SCAN": [17.9, 23.7, 24.1], "PBEsol": [18.2, 23.9, 24.9], "LDA": [17.1, 22.2, 23.5]}, "mean_optical_permittivity": {"r²SCAN+rVV10": 5.04, "r²SCAN": 5.0, "PBEsol": 5.48, "LDA": 5.47}, "gap_eV": {"r²SCAN+rVV10": 2.51, "r²SCAN": 2.45, "PBEsol": 2.22, "LDA": 2.29, "HSE06": 4.1}, "lattice_constants_A": {"r²SCAN+rVV10": [5.341, 5.139, 5.256], "r²SCAN": [5.358, 5.149, 5.292], "PBEsol": [5.326, 5.128, 5.267], "LDA": [5.281, 5.094, 5.217]}, "what_explains_them_in_r²SCAN+rVV10": {"angles_deg": [98.8, 90.0, 90.0], "volume_per_cation_site_A3": 35.64, "density_g_per_cm3": 5.883, "by_element": {"Ce": {"coordination": 6.7, "bond_A": 2.261, "bader_charge_e": 2.41, "mean_born_charge_e": 5.53, "shift_against_O_pm_per_MV_per_cm": 0.67}, "Zr": {"coordination": 6.8, "bond_A": 2.153, "bader_charge_e": 2.68, "mean_born_charge_e": 5.32, "shift_against_O_pm_per_MV_per_cm": 0.5}, "O": {"coordination": 3.4, "bond_A": 2.158, "bader_charge_e": -1.33, "mean_born_charge_e": -2.67}}, "mean_stress_in_the_plane_GPa": 3.1, "effective_polar_frequency_per_cm": 331, "ions'_part_of_the_permittivity_33": {"linear": 13.0, "between fields of ±1 MV/cm": 13.0}}}}, "changes": {"from": "ZrO2 with Ce on 6.25% of the cation sites, as a (001) film at 0% biaxial strain", "the polar phase's static permittivity normal to the film": {"r²SCAN+rVV10": 0.8, "r²SCAN": 1.0, "PBEsol": 0.8, "LDA": 0.5, "methods_agree_on_the_sign": "yes"}, "the polar phase's e33, in C/m²": {"r²SCAN+rVV10": -0.31, "r²SCAN": -0.34, "PBEsol": -0.31, "LDA": -0.27, "methods_agree_on_the_sign": "yes"}, "the polar phase's d33 with its plane clamped, in pm/V": {"r²SCAN+rVV10": -1.1, "r²SCAN": -1.14, "PBEsol": -1.12, "LDA": -1.05, "methods_agree_on_the_sign": "yes"}, "the tetragonal phase's static permittivity normal to the film, with its fourfold axis in the film's plane": {"r²SCAN+rVV10": 12.8, "PBEsol": 16.0, "LDA": 9.4, "methods_agree_on_the_sign": "yes"}, "the monoclinic phase's static permittivity normal to the film, with its long axis (when stress-free) along the film's normal and its twofold axis in the film's plane": {"r²SCAN+rVV10": 0.4, "r²SCAN": 0.5, "PBEsol": 0.4, "LDA": 0.4, "methods_agree_on_the_sign": "yes"}}, "r²SCAN+rVV10_structure_of_the_polar_phase": {"cell_A": [[10.683, 0.0, 0.0], [0.0, 10.277, 0.0], [-0.003, 0.05, 10.157]], "fractional_positions": {"Ce": "0.9901 0.9988 0.9947; 0.7593 0.4975 0.7460", "Zr": "0.9855 0.9914 0.5002; 0.0172 0.7557 0.7471; 0.0163 0.7566 0.2489; 0.9863 0.4909 0.0024; 0.9870 0.4917 0.4967; 0.0158 0.2610 0.7491; 0.0145 0.2602 0.2540; 0.7616 0.9916 0.7470; 0.7653 0.9911 0.2519; 0.7351 0.7611 0.0052; 0.7346 0.7599 0.4978; 0.7651 0.4924 0.2490; 0.7328 0.2589 0.9998; 0.7337 0.2534 0.4966; 0.4843 0.9930 0.0019; 0.4838 0.9904 0.5002; 0.5141 0.7597 0.7532; 0.5147 0.7573 0.2499; 0.4848 0.4925 0.0016; 0.4849 0.4898 0.5007; 0.5126 0.2538 0.7500; 0.5146 0.2573 0.2500; 0.2649 0.9904 0.7508; 0.2655 0.9920 0.2513; 0.2372 0.7543 0.0000; 0.2354 0.7568 0.4999; 0.2660 0.4912 0.7498; 0.2662 0.4922 0.2523; 0.2359 0.2613 0.0026; 0.2350 0.2557 0.5005", "O": "0.8607 0.8568 0.8720; 0.8868 0.8562 0.6240; 0.8642 0.8579 0.3757; 0.8813 0.8526 0.1288; 0.9378 0.5938 0.8248; 0.8252 0.5954 0.5588; 0.9358 0.5887 0.3159; 0.8164 0.5901 0.0683; 0.8699 0.3503 0.8784; 0.8883 0.3551 0.6202; 0.8626 0.3578 0.3744; 0.8866 0.3596 0.1273; 0.9262 0.0930 0.8053; 0.8139 0.0866 0.5639; 0.9331 0.0915 0.3204; 0.8127 0.0959 0.0764; 0.6119 0.8970 0.8759; 0.6344 0.8881 0.6248; 0.6129 0.8906 0.3758; 0.6353 0.8942 0.1267; 0.6787 0.6686 0.8299; 0.5754 0.6482 0.5816; 0.6834 0.6588 0.3215; 0.5677 0.6578 0.0749; 0.6066 0.3854 0.8776; 0.6303 0.3816 0.6193; 0.6131 0.3915 0.3727; 0.6365 0.3923 0.1245; 0.6809 0.1574 0.8218; 0.5672 0.1512 0.5740; 0.6806 0.1569 0.3215; 0.5648 0.1589 0.0727; 0.3650 0.8568 0.8752; 0.3863 0.8561 0.6246; 0.3629 0.8571 0.3747; 0.3885 0.8583 0.1250; 0.4339 0.5911 0.8243; 0.3204 0.5916 0.5722; 0.4336 0.5923 0.3245; 0.3196 0.5917 0.0749; 0.3616 0.3572 0.8744; 0.3855 0.3558 0.6246; 0.3637 0.3570 0.3750; 0.3865 0.3581 0.1252; 0.4283 0.0915 0.8237; 0.3173 0.0912 0.5746; 0.4320 0.0916 0.3235; 0.3154 0.0922 0.0738; 0.1203 0.8834 0.8693; 0.1372 0.8914 0.6227; 0.1128 0.8907 0.3745; 0.1432 0.8854 0.1276; 0.1854 0.6545 0.8219; 0.0705 0.6556 0.5726; 0.1830 0.6560 0.3243; 0.0682 0.6586 0.0709; 0.1156 0.3917 0.8757; 0.1373 0.3903 0.6254; 0.1151 0.3910 0.3759; 0.1378 0.3974 0.1266; 0.1745 0.1498 0.8313; 0.0679 0.1573 0.5716; 0.1825 0.1568 0.3244; 0.0698 0.1707 0.0790"}}, "run_times": ["one phase's search with PET-MAD, and its r²SCAN+rVV10 relaxations in our DFT code, 6 runs (96 atoms): 202 to 366 s each on 4 vCPUs (AMD EPYC).", "one phase's r²SCAN+rVV10 relaxations in our DFT code as a clamped film, with starts and steps from PET-MAD, 3 runs (96 atoms): 346 to 436 s each on 8 vCPUs (AMD EPYC, Intel Xeon).", "r²SCAN+rVV10 relaxations and responses to fields and strains, for 3 phases, in our DFT code (96 atoms): 4,538 s on 16 vCPUs (AMD EPYC).", "the phases relaxed again in r²SCAN, in our DFT code, with steps from PET-MAD (96 atoms): 578 s on 8 vCPUs (AMD EPYC).", "r²SCAN relaxations and responses to fields and strains, for 2 phases, in our DFT code (96 atoms): 1,215 s on 16 vCPUs (AMD EPYC).", "the phases relaxed again in PBEsol, in our DFT code, with steps from PET-MAD (96 atoms): 176 s on 8 vCPUs (AMD EPYC).", "PBEsol relaxations and responses to fields and strains, for 3 phases, in our DFT code (96 atoms): 2,046 s on 16 vCPUs (Intel Xeon).", "the phases relaxed again in LDA, in our DFT code, with steps from PET-MAD (96 atoms): 516 s on 8 vCPUs (Intel Xeon).", "LDA relaxations and responses to fields and strains, for 3 phases, in our DFT code (96 atoms): 1,906 s on 16 vCPUs (AMD EPYC).", "HSE06 single points in our DFT code, with a search for lower electronic states (96 atoms): 1,738 s on 16 vCPUs (Intel Xeon)."]}